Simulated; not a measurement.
{"formula": "Nb3Au", "space_group": "Pm-3n", "property": "sound speeds, the Debye temperature, and rough estimates of the thermal conductivity", "method": {"name": "Christoffel's equation for sound, starting from the crystal as relaxed in rVV10", "program": "VASP 6.6.1", "run_in": "rVV10", "by_quantity": ["Debye temperature, longitudinal speed of sound, transverse speed of sound: rVV10, from the elastic constants"], "in_general": "The elastic constants, from strained cells in the ground state's own method, give the speeds and the Debye temperature. Cahill's model gives the conductivity of a glass, and Slack's formula a rough one for the crystal, with no scattering calculated and the anharmonicity guessed from Poisson's ratio. In our test on 51 measured crystals, with r²SCAN's elastic constants, Slack's was typically off by a factor of 2.6, either way. The ground state's own program gives the stresses. Our own scripts fit the elastic constants to them, and apply the published formulas."}, "structure": {"cell": {"a": 5.279}, "sites": [["Nb", "6c", 0.25, 0, 0.5], ["Au", "2a", 0, 0, 0]], "relaxed_in": "rVV10", "starting_structure": "a measured one from the Crystallography Open Database"}, "values": {"longitudinal_sound_speed_of_a_polycrystal_in_km/s": 4.89, "shear_sound_speed_of_a_polycrystal_in_km/s": 2.34, "Debye_mean_of_the_sound_speeds_in_km/s": 2.56, "highest_sound_speed_in_any_direction_in_km/s": 5.54, "lowest_sound_speed_in_any_direction_in_km/s": 1.85, "acoustic_impedance_of_a_polycrystal_in_MRayl": 52.5, "Debye_temperature_from_the_elastic_constants_in_K": 288, "least_lattice_thermal_conductivity_at_300_K_by_Cahill's_model_in_W/(m_K)": 0.7, "lattice_thermal_conductivity_at_300_K_by_Slack's_formula_in_W/(m_K)": null}, "notes_on_the_results": {"notes": ["Sound, from the elastic constants by VASP's rVV10: in a polycrystal 4.89 km/s lengthwise and 2.34 in shear, from a bulk modulus of 178 GPa, a shear modulus of 58.9 GPa and a density of 10.74 g/cm³. Its acoustic impedance is 52.5 MRayl.", "The three waves' speeds in km/s are 5.54, 1.85 and 1.85 along a. Over all directions they range from 1.85 to 5.54.", "Debye temperature: 288 K, from a mean speed of 2.56 km/s, which is over the single crystal's directions and weights the slowest waves most.", "Cahill's model gives 0.70 W/(m K) at 300 K for the conductivity that its lattice would have as a glass, which is roughly the least that it could have.", "In rVV10 it is a metal, whose electrons carry and scatter heat, so Slack's estimate is left out."]}, "run_times": {"this_calculation": ["The learned potential PET-OMat, finite-difference Hessian to precondition DFT's relaxation, 2 runs (8 atoms): 12 to 13 s each on 4 vCPUs (AMD EPYC).", "VASP, rVV10 relaxation in a fixed cell for the elastic constants, 2 runs (8 atoms, 13×13×13 k-mesh, 4 steps): 30 to 31 min each on 16 vCPUs.", "Together these used 16 vCPU-hours."]}}